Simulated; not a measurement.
{"property": "how strain changes a hop's barrier", "host": "fcc Ag", "formula": "Ag", "defect": "Mo on a site of Ag paired with a vacancy of Ag", "symbol": "Mo_Ag–v_Ag", "method": "Plane-wave PAW DFT, in a supercell of 108 sites with 4×4×4 k-points, Methfessel–Paxton smearing of 0.2 eV and the defect's own symmetry, at 0 K and without vibrations, dispersion or spin–orbit coupling. The starts are the lowest form and the highest saddle of the lowest path for long-range travel that a search with elastic bands had found in r²SCAN, without strain and with an older build. That path keeps the vacancy within 4.2 Å of the guest. PBEsol relaxed the atoms to 0.005 eV/Å without strain, and to 0.01 at each strain of the series. The saddle, to twice those forces, came from a minimum-mode search on 2×2×2 k-points that tested its curvature and order once but not its ends, and was mostly followed by relaxations across that mode and our own Newton steps along it. r²SCAN and RPBE each moved the atoms again, without strain. Each method has its own lattice and elastic constants, and its cutoff's middle is 390 eV in PBEsol, 450 eV in r²SCAN and 390 eV in RPBE. Each relaxed cell was searched for lower electronic states of that symmetry. A strained one starts from the unstrained structure and magnetic order, so another form may come lower under strain. Dipoles come from the stress less the perfect supercell's, averaged over the defect's own symmetry.", "known_error": "This kind missed its check against measurements. The main methods missed five measured migration volumes, all small and four of them in metals, by 93% of their mean size on average, and one in its sign. PBEsol came within 15% on average of ten activation volumes of diffusion in Cu, Ag, Au and Al, but those are mostly the vacancy's formation. Five interstitials' anisotropies at rest in bcc metals came within 4% on average, though four were measured only as one range. No compound or saddle's anisotropy was checked. The k-mesh suits the barrier and the migration volume, in which its error mostly cancels, but is coarse for each state's own relaxation volume and dipole. ", "definitions": "Strain and stress are positive in tension. The conventional cell's a lies along x and its b in the plane of x and y, and tensors are listed as xx, yy, zz, yz, xz and xy. The elastic dipole is minus the formation energy's slope in the strain, with the atoms' chemical potentials fixed. The relaxation volume is that energy's slope in the pressure, where 1 Å³ is 6.24 meV/GPa. It's the crystal's change of volume at a fixed number of sites. An atom's listed neighbours are only its nearest, and may leave out bonds that are over about a tenth longer. So these volumes and the series leave out the new site that a vacancy's atom may take elsewhere, which its formation volume and enthalpy would include. The barrier is the saddle's energy over the lowest form's, which needn't lie beside it, and leaves out the defect's formation. The migration dipole is the saddle's less the mean over the lowest form's orientations, and a positive migration volume means that pressure raises the barrier. Under biaxial strain the crystal is a film on the named plane with a free face, and under uniaxial stress a bar along the named direction with free sides, both by linear elasticity. Slopes are for the printed orientation under each equivalent plane or direction. The series takes at each sign the one that lowers the energy most, as if the defect could turn, and does so for the form and the saddle separately, so it gives the easiest copy of this hop, which needn't be enough for long-range travel. The barrier's slopes hold only while a strain splits the lowest form's orientations by less than kT.", "notes": ["In this host even 6×6×6 k-points leave a solute's relaxation volume somewhat uncertain. ", "Another form lay within 0.15 eV of the lowest, and could fall below it under strain.", "In PBEsol the search for lower electronic states lowered the lowest form by 0.09 eV, and the values are for that lower state.", "In PBEsol the search for lower electronic states lowered the saddle by 0.31 eV, and the values are for that lower state."], "host_crystal": {"space_group": "Fm-3m", "a_b_c_Å": {"PBEsol": [4.054, 4.054, 4.054], "r²SCAN": [4.105, 4.105, 4.105], "RPBE": [4.211, 4.211, 4.211]}, "volume_per_atom_Å3": {"PBEsol": 16.65, "r²SCAN": 17.29, "RPBE": 18.67}, "bulk_modulus_GPa": {"PBEsol": 119, "r²SCAN": 103, "RPBE": 74}, "elastic_constants_in_PBEsol_GPa": {"C11": 144, "C12": 106, "C44": 53}}, "lowest_form": {"structure_in_PBEsol": {"point_group_within_0.04_Å": "4mm", "in_words": "One Mo has 12 Ag at 2.85 to 2.86 Å, and lies on a site of Ag, which in the perfect crystal has 12 neighbours at a mean 2.87 Å. A site of Ag, which in the perfect crystal has 12 neighbours at a mean 2.87 Å, is empty, with 12 Ag at 2.83 Å from its middle. The largest moments, in μB, are 2.01 on Mo.", "nearest_atoms_Å": ["Mo 2.02 0.00 0.00", "Ag -0.02 1.99 0.00", "Ag -0.02 0.00 1.99", "Ag -2.02 2.00 2.00", "Ag -0.02 -1.99 0.00", "Ag -0.02 0.00 -1.99", "Ag -2.02 -2.00 2.00", "Ag -2.02 2.00 -2.00", "Ag -2.02 -2.00 -2.00", "Ag -4.03 2.00 0.00", "Ag -4.03 0.00 2.00", "Ag -4.03 -2.00 0.00", "Ag -4.03 0.00 -2.00", "Ag 2.02 2.02 2.02", "Ag 2.02 -2.02 2.02", "Ag 2.02 2.02 -2.02", "Ag 2.02 -2.02 -2.02", "Ag 4.05 2.02 0.00", "Ag 4.05 0.00 2.02", "Ag 4.05 -2.02 0.00"]}, "change_in_the_cell's_moment_μB": {"PBEsol": 2.9, "r²SCAN": 4.0, "RPBE": 3.7}, "guest's_moment_μB": {"PBEsol": 2.0, "r²SCAN": 3.0, "RPBE": 2.8}, "Bader_charges_and_volumes_in_PBEsol": "Mo +0.66 e and 16.0 Å³", "elastic_dipole_eV": {"PBEsol": [-3.9, -3.8, -3.8, 0.0, 0.0, 0.0], "r²SCAN": [-2.4, -2.2, -2.2, 0.0, 0.0, 0.0], "RPBE": [-2.1, -1.8, -1.8, 0.0, 0.0, 0.0]}, "relaxation_volume_Å3": {"PBEsol": -5.1, "r²SCAN": -3.5, "RPBE": -4.2}}, "saddle": {"structure_in_PBEsol": {"point_group_within_0.04_Å": "mmm", "in_words": "One Mo lies between the sites, with 4 Ag at 2.68 Å. A site of Ag, which in the perfect crystal has 12 neighbours at a mean 2.87 Å, is empty, with 7 Ag at 2.73 to 2.81 Å and 4 Ag at 3.03 to 3.04 Å from its middle. A second has the same distances. The largest moments, in μB, are 2.75 on Mo.", "nearest_atoms_Å": ["Mo 0.00 0.00 0.00", "Ag -1.05 -1.05 2.23", "Ag 1.05 1.05 2.23", "Ag -1.05 -1.05 -2.23", "Ag 1.05 1.05 -2.23", "Ag -2.91 -0.95 0.00", "Ag 0.95 2.91 0.00", "Ag 2.91 0.95 0.00", "Ag -0.95 -2.91 0.00", "Ag -2.99 2.99 0.00", "Ag 2.99 -2.99 0.00", "Ag -2.98 1.00 2.01", "Ag -1.00 2.98 2.01", "Ag 2.98 -1.00 2.01", "Ag 1.00 -2.98 2.01", "Ag -2.98 1.00 -2.01", "Ag -1.00 2.98 -2.01", "Ag 2.98 -1.00 -2.01", "Ag 1.00 -2.98 -2.01"]}, "change_in_the_cell's_moment_μB": {"PBEsol": 3.4, "r²SCAN": 4.0, "RPBE": 3.8}, "guest's_moment_μB": {"PBEsol": 2.8, "r²SCAN": 3.5, "RPBE": 3.4}, "Bader_charges_and_volumes_in_PBEsol": "Mo +0.67 e and 19.6 Å³", "elastic_dipole_eV": {"PBEsol": [-4.0, -4.0, 2.9, 0.0, 0.0, 1.2], "r²SCAN": [-2.2, -2.2, 3.4, 0.0, 0.0, 1.7], "RPBE": [-2.2, -2.2, 3.0, 0.0, 0.0, 1.2]}, "relaxation_volume_Å3": {"PBEsol": -2.2, "r²SCAN": -0.6, "RPBE": -1.0}}, "hop": {"largest_moves_between_its_ends": "Mo by (-2.0, 2.0, 0.0) Å", "barrier_eV": {"PBEsol": 1.12, "r²SCAN": 0.81, "RPBE": 0.86}, "migration_dipole_eV": {"PBEsol": [-0.1, -0.1, 6.7, 0.0, 0.0, 1.2], "r²SCAN": [0.0, 0.0, 5.6, 0.0, 0.0, 1.7], "RPBE": [-0.3, -0.3, 4.9, 0.0, 0.0, 1.2]}, "migration_volume_Å3": {"PBEsol": 2.9, "r²SCAN": 2.9, "RPBE": 3.2}, "slopes_of_the_barrier": {"meV_per_%_of_biaxial_strain": {"(1 1 1), (1 1 -1)": {"PBEsol": -9, "r²SCAN": 1, "RPBE": -3}, "(1 -1 -1), (1 -1 1)": {"PBEsol": -40, "r²SCAN": -42, "RPBE": -31}}, "meV_per_%_of_strain_under_uniaxial_stress": {"[1 0 0], [0 1 0]": {"PBEsol": 29, "r²SCAN": 24, "RPBE": 22}, "[0 0 1]": {"PBEsol": -68, "r²SCAN": -56, "RPBE": -51}}}, "classical_rates_with_an_assumed_prefactor_of_1e13_per_s": {"at_400_°C": {"log10_of_hops_per_s": {"PBEsol": 4.6, "r²SCAN": 6.9, "RPBE": 6.6}, "factor_at_1_GPa_of_pressure": {"PBEsol": 0.73, "r²SCAN": 0.73, "RPBE": 0.71}, "range_of_the_methods_in_decades": 2.3}}}, "agreement_of_the_methods": "Each of the defect's volumes and slopes has 3 methods. Of the 7 that aren't close to zero, they differ on the sign of 1 (the biaxial slope for the barrier on (1 1 1)), and their range is a median 26% of the largest size.", "series_in_PBEsol": {"hydrostatic_pressure": {"volume_change_%": [-1.5, 0.0, 1.5], "pressure_GPa": [1.87, 0.0, -1.7], "lowest_form": {"mean_distance_from_Mo_to_its_12_nearest_Ag_Å": [2.841, 2.855, 2.869], "mean_distance_from_an_empty_site_of_Ag_to_its_neighbours_Å": [2.813, 2.829, 2.845]}, "saddle": {"mean_distance_from_Mo_to_its_4_nearest_Ag_Å": [2.662, 2.677, 2.691], "mean_distance_from_an_empty_site_of_Ag_to_its_neighbours_less_any_that_has_left_its_site_Å": [2.861, 2.877, 2.893]}, "barrier_eV": [1.155, 1.122, 1.09]}, "biaxial_strain_on_(1 1 1)_unless_another_is_named": {"strain_%": [-2.0, -1.0, 0.0, 1.0, 2.0], "stress_GPa": [-4.72, -2.18, 0.0, 1.84, 3.35], "volume_change_per_unit_strain": 1.12, "lowest_form": {"mean_distance_from_Mo_to_its_12_nearest_Ag_Å": [2.833, 2.844, 2.855, 2.865, 2.874], "mean_distance_from_an_empty_site_of_Ag_to_its_neighbours_Å": [2.802, 2.816, 2.829, 2.841, 2.855]}, "saddle": {"plane": ["(1 1 1)", "(1 1 1)", null, "(1 -1 -1)", "(1 -1 -1)"], "mean_distance_from_Mo_to_its_4_nearest_Ag_Å": [2.662, 2.669, 2.677, 2.691, 2.706], "mean_distance_from_an_empty_site_of_Ag_to_its_neighbours_less_any_that_has_left_its_site_Å": [2.854, 2.866, 2.877, 2.89, 2.904]}, "barrier_eV": [1.156, 1.135, 1.122, 1.078, 1.033]}, "uniaxial_stress_along_[1 0 0]_unless_another_is_named": {"strain_%": [-1.0, 0.0, 1.0], "stress_GPa": [-0.51, 0.0, 0.56], "volume_change_per_unit_strain": 0.15, "lowest_form": {"direction": ["[1 0 0]", null, "[0 1 0]"], "mean_distance_from_Mo_to_its_12_nearest_Ag_Å": [2.853, 2.855, 2.856], "mean_distance_from_an_empty_site_of_Ag_to_its_neighbours_Å": [2.827, 2.829, 2.83]}, "saddle": {"direction": ["[1 0 0]", null, "[0 0 1]"], "mean_distance_from_Mo_to_its_4_nearest_Ag_Å": [2.678, 2.677, 2.684], "mean_distance_from_an_empty_site_of_Ag_to_its_neighbours_less_any_that_has_left_its_site_Å": [2.875, 2.877, 2.878]}, "barrier_eV": [1.094, 1.122, 1.055]}}, "run_times": ["PBEsol relaxation and search for lower states of the perfect supercell, in the DFT code (108 atoms): 141 s on 16 vCPUs (AMD EPYC).", "PBEsol relaxation and search for lower states, in the DFT code (107 atoms): 593 s on 16 vCPUs (AMD EPYC).", "PBEsol relaxations and searches for lower states under strain of the perfect supercell, in the DFT code, 6 runs (108 atoms): 252 to 901 s each on 16 vCPUs (AMD EPYC).", "PBEsol relaxations and searches for lower states under strain, in the DFT code, 3 runs (107 atoms): 1,186 to 6,388 s each on 32 vCPUs (AMD EPYC, Intel Xeon).", "PBEsol saddle search, in the DFT code (107 atoms): 1,427 s on 16 vCPUs (Intel Xeon).", "PBEsol saddle search and search for lower states, in the DFT code (107 atoms): 791 s on 16 vCPUs (Intel Xeon).", "PBEsol saddle searches and searches for lower states under strain, in the DFT code, 3 runs (107 atoms): 577 to 2,670 s each on 32 vCPUs (AMD EPYC, Intel Xeon).", "r²SCAN relaxation and search for lower states of the perfect supercell, in the DFT code (108 atoms): 236 s on 16 vCPUs (AMD EPYC).", "r²SCAN relaxation and search for lower states, in the DFT code (107 atoms): 390 s on 32 vCPUs (Intel Xeon).", "r²SCAN saddle search and search for lower states, in the DFT code (107 atoms): 323 s on 32 vCPUs (AMD EPYC 9755).", "RPBE relaxation and search for lower states of the perfect supercell, in the DFT code (108 atoms): 69 s on 16 vCPUs (AMD EPYC).", "RPBE relaxation and search for lower states, in the DFT code (107 atoms): 315 s on 32 vCPUs (AMD EPYC).", "RPBE saddle search and search for lower states, in the DFT code (107 atoms): 155 s on 32 vCPUs (Intel Xeon)."]}